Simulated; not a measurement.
{"formula": "C24H30N6O6S4", "space_group": "P-1", "property": "Bader charges", "method": {"name": "r²SCAN+rVV10, with Bader's analysis of the density", "program": "our DFT code", "known_error": "In our tests on over 100 crystals, our DFT code's and VASP's mean charges of an element differed by 0.01 e in the median, and by about 0.3 e at most, in perchlorates, where our DFT code's match a calculation with all the electrons."}, "notes": ["Sites are numbered by element in the order of the structure's list, and are given only where an element's atoms differ by 0.05 e or more.", "A Bader charge is not an oxidation state: in a salt it's usually smaller, and in an alloy it also counts how the atoms share the space.", "Our own script averages the atoms' charges, and gives any maximum of the density on a bond between two like atoms of a non-metal or metalloid to those atoms.", "The remaining notes are on the crystal's structure and ground state.", "In a crystal of molecules, the gap in r²SCAN+rVV10 was typically 35 to 45% narrower than by G₀W₀ in our tests."], "structure": {"cell": {"a": 6.058, "b": 7.22, "c": 15.892, "alpha": 96.37, "beta": 92.34, "gamma": 94.37}, "sites": [["C", "2i", 0.0026, 0.4899, 0.4544], ["C", "2i", 0.0371, 0.2532, 0.086], ["C", "2i", 0.1133, 0.4223, 0.316], ["C", "2i", 0.0921, 0.519, 0.7001], ["C", "2i", 0.1679, 0.4283, 0.4036], ["C", "2i", 0.2325, 0.0357, 0.7322], ["C", "2i", 0.2808, 0.9594, 0.6517], ["C", "2i", 0.35, 0.8895, 0.3292], ["C", "2i", 0.3944, 0.1507, 0.7813], ["C", "2i", 0.3955, 0.8129, 0.2486], ["C", "2i", 0.4675, 0.0711, 0.4699], ["C", "2i", 0.4886, -0.0032, 0.6198], ["H", "2i", 0.0313, 0.5351, 0.0838], ["H", "2i", 0.0904, 0.981, 0.091], ["H", "2i", 0.07, 0.0079, 0.7563], ["H", "2i", 0.1777, 0.5103, 0.7603], ["H", "2i", 0.1542, 0.8706, 0.6128], ["H", "2i", 0.2222, 0.3766, 0.2668], ["H", "2i", 0.1879, 0.8582, 0.3535], ["H", "2i", 0.2573, 0.9077, 0.9282], ["H", "2i", 0.276, 0.667, 0.9132], ["H", "2i", 0.2949, 0.4565, 0.0917], ["H", "2i", 0.2689, 0.7246, 0.2097], ["H", "2i", 0.3164, 0.1207, 0.0647], ["H", "2i", 0.3243, 0.39, 0.4288], ["H", "2i", 0.2919, 0.0927, 0.4762], ["H", "2i", 0.4374, 0.7951, 0.5098], ["O", "2i", 0.0954, 0.2299, 0.8895], ["O", "2i", 0.4181, 0.4504, 0.8885], ["O", "2i", 0.455, 0.1516, 0.9441], ["N", "2i", 0.1278, 0.4261, 0.0846], ["N", "2i", 0.1653, 0.1112, 0.0892], ["N", "2i", 0.182, 0.7775, 0.9128], ["S", "2i", 0.2193, 0.4557, 0.6082], ["S", "2i", 0.3369, 0.2523, 0.8835]], "relaxed_in": "r²SCAN+rVV10", "starting_structure": "a measured one from the Crystallography Open Database"}, "values": {"mean_charges_e": {"C": 0.09, "H": 0.24, "O": -1.42, "N": -1.33, "S": 1.81}, "charges_of_unlike_sites_e": {"C1": -0.22, "C2": 1.85, "C3": 0.01, "C4": -0.27, "C5": -0.02, "C6": -0.01, "C7": -0.03, "C8": -0.03, "C9": -0.21, "C10": -0.02, "C11": 0.03, "C12": -0.01, "H1": 0.5, "H2": 0.5, "H3": 0.08, "H4": 0.12, "H5": 0.06, "H6": 0.08, "H7": 0.06, "H8": 0.49, "H9": 0.51, "H10": 0.51, "H11": 0.08, "H12": 0.48, "H13": 0.07, "H14": 0.01, "H15": 0.01, "S1": 0.24, "S2": 3.37}, "mean_basin_volumes_Å3": {"C": 10.6, "H": 5.0, "O": 16.8, "N": 16.6, "S": 15.4}}, "ground_state": {"method": "r²SCAN+rVV10", "program": "our DFT code", "energy_above_hull_meV_per_atom": 154, "magnetic_order": "none"}, "notes_on_the_results": {"notes": ["The basins leave out 3% of the cell, where the density is under 0.001 electrons per bohr³."]}, "run_times": {"this_property": ["Our DFT code, r²SCAN+rVV10 single point with Bader charges (70 atoms, 60 k-points): 54 s on 16 vCPUs (Intel Xeon)."]}}